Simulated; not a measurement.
{"series": "Substitutes for Te, and its vacancy, at the 30° Shockley partial (Te core) in ZnTe", "what_changes": "the defect", "about": "These values are gathered from the members' own records, and the series may have further members that aren't given here. A pair of members is compared in the methods that have both. The methods disagree on it if two put it in opposite orders, each by more than any stated margin, and it's otherwise too close to tell if one is within that margin. Signs are counted likewise. A percentage is null where the mean size is within the margin. Agreement between methods doesn't show that they're right.", "quantities": [{"quantity": "the binding energy at the best place found, with the Fermi level at mid-gap unless a note says otherwise, in eV (positive for attraction)", "methods_and_checks": ["Plane-wave PAW DFT, on periodic arrays of dislocations 1 to 4 nm apart. r²SCAN relaxed the structures, and the other methods are single points. This kind of calculation missed its small check against measurements. In Si, r²SCAN binds neutral O 44% and neutral B 90% more strongly than measured, and neutral Au 53% more weakly, though measurements average over sites. A weaker check of sites, mostly against images of nitride alloys, passed with 9 of 10: in eight cases in GaN, AlN and diamond (four from one experiment) r²SCAN puts the solute on the observed side of the core, as its size alone would, and in GaN it picks the dislocation that gathers more Al, but not the one that gathers more Mg. Binding energies in other hosts, and the charge levels, are unchecked."], "members": [{"member": "vacancy", "note": "Its charge is +2 at the core and 0 in the perfect crystal. Its record lists doubts.", "r²SCAN": 1.7, "HSE06": 1.91, "dielectric-dependent r²SCAN hybrid": 1.85}, {"member": "N", "note": "Its charge is +1 at the core and −1 in the perfect crystal. Its record lists doubts.", "r²SCAN": -0.14, "HSE06": 0.01, "dielectric-dependent r²SCAN hybrid": -0.12}, {"member": "O", "r²SCAN": 1.15, "HSE06": 1.16, "dielectric-dependent r²SCAN hybrid": 1.21}, {"member": "F", "note": "Its charge is +1 at the core and +1 in the perfect crystal. Its record lists doubts.", "r²SCAN": 1.55, "HSE06": 1.58, "dielectric-dependent r²SCAN hybrid": 1.61}, {"member": "P", "note": "Its charge is +1 at the core and −1 in the perfect crystal. Its record lists doubts.", "r²SCAN": -0.33, "HSE06": -0.06, "dielectric-dependent r²SCAN hybrid": -0.27}, {"member": "S", "r²SCAN": 0.3, "HSE06": 0.28, "dielectric-dependent r²SCAN hybrid": 0.31}, {"member": "Cl", "note": "Its charge is +1 at the core and +1 in the perfect crystal. Its record lists doubts.", "r²SCAN": 1.32, "HSE06": 1.35, "dielectric-dependent r²SCAN hybrid": 1.38}, {"member": "Zn", "note": "Its charge is +2 at the core and 0 in the perfect crystal. Its record lists doubts.", "r²SCAN": 1.78, "HSE06": 2.16, "dielectric-dependent r²SCAN hybrid": 2.0}, {"member": "As", "note": "Its charge is +1 at the core and −1 in the perfect crystal. Its record lists doubts.", "r²SCAN": -0.1, "HSE06": 0.15, "dielectric-dependent r²SCAN hybrid": -0.05}, {"member": "Se", "r²SCAN": 0.18, "HSE06": 0.16, "dielectric-dependent r²SCAN hybrid": 0.18}, {"member": "Sb", "note": "Its charge is +1 at the core and −1 in the perfect crystal. Its record lists doubts.", "r²SCAN": 0.32, "HSE06": 0.57, "dielectric-dependent r²SCAN hybrid": 0.37}], "agreement": {"margin": 0.03, "all methods": {"on_each_member's_sign": {"agree": 9, "disagree": 1, "too_close_to_tell": 1}, "on_each_pair's_order": {"agree": 53, "disagree": 0, "too_close_to_tell": 2}}, "HSE06 against r²SCAN": {"on_each_member's_sign": {"agree": 9, "disagree": 1, "too_close_to_tell": 1}, "on_each_pair's_order": {"agree": 53, "disagree": 0, "too_close_to_tell": 2}, "mean_difference": 0.14, "mean_absolute_difference_as_percent_of_the_mean_size": 18.3, "mean_absolute_difference_in_changes_between_members_as_percent_of_their_mean_size": 17.3}, "dielectric-dependent r²SCAN hybrid against r²SCAN": {"on_each_member's_sign": {"agree": 11, "disagree": 0}, "on_each_pair's_order": {"agree": 54, "disagree": 0, "too_close_to_tell": 1}, "mean_difference": 0.0673, "mean_absolute_difference_as_percent_of_the_mean_size": 8.3, "mean_absolute_difference_in_changes_between_members_as_percent_of_their_mean_size": 7.0}}}]}